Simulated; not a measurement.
{"series": "HCl splitting across Si–C in amorphous films", "what_changes": "the film", "about": "These values are gathered from the members' own records, and the series may have further members that aren't given here. A pair of members is compared in the methods that have both. The methods disagree on it if two put it in opposite orders, each by more than any stated margin, and it's otherwise too close to tell if one is within that margin. Signs are counted likewise. A percentage is null where the mean size is within the margin. Agreement between methods doesn't show that they're right.", "quantities": [{"quantity": "the lowest top over the free gas, in eV", "methods_and_checks": ["Plane-wave PAW DFT in VASP 6.6.1, at Γ, in periodic amorphous cells with no surface, which a learned potential quenched or annealed and DFT relaxed. The learned potential PET-MAD searched the bonds, and r²SCAN+rVV10 repeated a few. The other methods are single points at its structures. A molecule H–Y splits across a bond M–X, to give M–Y and X–H. It reacts, with no second one to help it, and energies have no zero-point term. A top is a path's highest saddle, and its barrier counts from the lowest minimum found before it, inside the film. A lowest value is among the few bonds that DFT repeated, and a typical one is a mean over about three near the potential's median. Energies over the free gas include the strain of making room in a cell of fixed volume, which a surface would spare, and which can outweigh the bonds' own energies in a dense film or for a large molecule. At a metal, Y usually ends among several cations, of which M is only one and needn't be the nearest, so a film's different bonds can give much the same products. In a silicate X may have no second Si, so that the reaction there cuts no bridge between two Si. These reactions missed our thin check against measurements: the lowest energies of reaction were about 1.1 eV (530%) too low, the measured ones lay between our lowest and typical ones, and one of three orders was wrong. In small molecules all four functionals put such tops about 0.2 eV (15%) under CCSD(T)'s, so their agreement doesn't bound the error. A typical value is also unsure by about 0.2 eV (11 to 27%), from the choice of bonds. In films with a metal, a harder search moved values by up to 0.4 eV (about half their size), and a large molecule's typical ones by far more."], "members": [{"member": "amorphous SiOCN with 11% H", "note": "With the gas taken from the path's start, the film relaxes to a form 0.72 eV over its first, so energies over the bare film may be too high by as much, and the barrier off by as much. The path's stretches weren't all joined by saddles' own descents, so it may have a further hump.", "r²SCAN+rVV10": 0.71, "r²SCAN": 0.98, "rev-vdW-DF2": 1.12, "PBE0-D3(BJ)": 0.63}, {"member": "amorphous silicon oxycarbide with 9% C and no H", "r²SCAN+rVV10": 1.11, "r²SCAN": 1.4, "rev-vdW-DF2": 1.19, "PBE0-D3(BJ)": 1.2}, {"member": "hydrogenated amorphous silicon carbide (SiC:H) with 42% H", "note": "By the potential, the molecule splits at another bond first at 5 of 24 random bonds, so it may have easier ways to react.", "r²SCAN+rVV10": 0.45, "r²SCAN": 0.78, "rev-vdW-DF2": 0.45, "PBE0-D3(BJ)": 0.46}, {"member": "hydrogenated amorphous silicon carbonitride (SiCN:H) with 21% H", "note": "Of the 3 bonds studied, the molecule splits at another bond first at 1.", "r²SCAN+rVV10": 0.44, "r²SCAN": 0.75, "rev-vdW-DF2": 0.47, "PBE0-D3(BJ)": 0.49}, {"member": "hydrogenated amorphous silicon carbonitride (SiCN:H) with 39% H", "note": "Of the 5 bonds studied, the molecule splits at another bond first at 1.", "r²SCAN+rVV10": -0.07, "r²SCAN": 0.17, "rev-vdW-DF2": -0.06, "PBE0-D3(BJ)": -0.05}, {"member": "organosilicate glass (SiCOH) with CH₂ as a quarter of its bridges", "r²SCAN+rVV10": 1.07, "r²SCAN": 1.32, "rev-vdW-DF2": 1.06, "PBE0-D3(BJ)": 1.15}], "agreement": {"margin": 0.1, "all methods": {"on_each_member's_sign": {"agree": 5, "disagree": 0, "too_close_to_tell": 1}, "on_each_pair's_order": {"agree": 11, "disagree": 0, "too_close_to_tell": 4}}, "r²SCAN against r²SCAN+rVV10": {"on_each_member's_sign": {"agree": 5, "disagree": 0, "too_close_to_tell": 1}, "on_each_pair's_order": {"agree": 13, "disagree": 0, "too_close_to_tell": 2}, "mean_difference": 0.282, "mean_absolute_difference_as_percent_of_the_mean_size": 43.9, "mean_absolute_difference_in_changes_between_members_as_percent_of_their_mean_size": 8.1}, "rev-vdW-DF2 against r²SCAN+rVV10": {"on_each_member's_sign": {"agree": 5, "disagree": 0, "too_close_to_tell": 1}, "on_each_pair's_order": {"agree": 11, "disagree": 0, "too_close_to_tell": 4}, "mean_difference": 0.0867, "mean_absolute_difference_as_percent_of_the_mean_size": 14.0, "mean_absolute_difference_in_changes_between_members_as_percent_of_their_mean_size": 29.3}, "PBE0-D3(BJ) against r²SCAN+rVV10": {"on_each_member's_sign": {"agree": 5, "disagree": 0, "too_close_to_tell": 1}, "on_each_pair's_order": {"agree": 13, "disagree": 0, "too_close_to_tell": 2}, "mean_difference": 0.0283, "mean_absolute_difference_as_percent_of_the_mean_size": 8.6, "mean_absolute_difference_in_changes_between_members_as_percent_of_their_mean_size": 13.5}}}, {"quantity": "the barrier at the bond with the lowest top, in eV", "methods_and_checks": ["Plane-wave PAW DFT in VASP 6.6.1, at Γ, in periodic amorphous cells with no surface, which a learned potential quenched or annealed and DFT relaxed. The learned potential PET-MAD searched the bonds, and r²SCAN+rVV10 repeated a few. The other methods are single points at its structures. A molecule H–Y splits across a bond M–X, to give M–Y and X–H. It reacts, with no second one to help it, and energies have no zero-point term. A top is a path's highest saddle, and its barrier counts from the lowest minimum found before it, inside the film. A lowest value is among the few bonds that DFT repeated, and a typical one is a mean over about three near the potential's median. Energies over the free gas include the strain of making room in a cell of fixed volume, which a surface would spare, and which can outweigh the bonds' own energies in a dense film or for a large molecule. At a metal, Y usually ends among several cations, of which M is only one and needn't be the nearest, so a film's different bonds can give much the same products. In a silicate X may have no second Si, so that the reaction there cuts no bridge between two Si. These reactions missed our thin check against measurements: the lowest energies of reaction were about 1.1 eV (530%) too low, the measured ones lay between our lowest and typical ones, and one of three orders was wrong. In small molecules all four functionals put such tops about 0.2 eV (15%) under CCSD(T)'s, so their agreement doesn't bound the error. A typical value is also unsure by about 0.2 eV (11 to 27%), from the choice of bonds. In films with a metal, a harder search moved values by up to 0.4 eV (about half their size), and a large molecule's typical ones by far more."], "members": [{"member": "amorphous SiOCN with 11% H", "note": "With the gas taken from the path's start, the film relaxes to a form 0.72 eV over its first, so energies over the bare film may be too high by as much, and the barrier off by as much. The path's stretches weren't all joined by saddles' own descents, so it may have a further hump.", "r²SCAN+rVV10": 1.27, "r²SCAN": 1.28, "rev-vdW-DF2": 1.69, "PBE0-D3(BJ)": 1.19}, {"member": "amorphous silicon oxycarbide with 9% C and no H", "r²SCAN+rVV10": 1.45, "r²SCAN": 1.47, "rev-vdW-DF2": 1.46, "PBE0-D3(BJ)": 1.5}, {"member": "hydrogenated amorphous silicon carbide (SiC:H) with 42% H", "note": "By the potential, the molecule splits at another bond first at 5 of 24 random bonds, so it may have easier ways to react.", "r²SCAN+rVV10": 0.66, "r²SCAN": 0.64, "rev-vdW-DF2": 0.63, "PBE0-D3(BJ)": 0.71}, {"member": "hydrogenated amorphous silicon carbonitride (SiCN:H) with 21% H", "note": "Of the 3 bonds studied, the molecule splits at another bond first at 1.", "r²SCAN+rVV10": 1.01, "r²SCAN": 1.02, "rev-vdW-DF2": 1.04, "PBE0-D3(BJ)": 1.07}, {"member": "hydrogenated amorphous silicon carbonitride (SiCN:H) with 39% H", "note": "Of the 5 bonds studied, the molecule splits at another bond first at 1.", "r²SCAN+rVV10": 0.38, "r²SCAN": 0.4, "rev-vdW-DF2": 0.4, "PBE0-D3(BJ)": 0.41}, {"member": "organosilicate glass (SiCOH) with CH₂ as a quarter of its bridges", "r²SCAN+rVV10": 1.39, "r²SCAN": 1.41, "rev-vdW-DF2": 1.32, "PBE0-D3(BJ)": 1.46}], "agreement": {"margin": 0.1, "all methods": {"on_each_member's_sign": {"agree": 6, "disagree": 0}, "on_each_pair's_order": {"agree": 12, "disagree": 2, "too_close_to_tell": 1}}, "r²SCAN against r²SCAN+rVV10": {"on_each_member's_sign": {"agree": 6, "disagree": 0}, "on_each_pair's_order": {"agree": 14, "disagree": 0, "too_close_to_tell": 1}, "mean_difference": 0.01, "mean_absolute_difference_as_percent_of_the_mean_size": 1.6, "mean_absolute_difference_in_changes_between_members_as_percent_of_their_mean_size": 3.1}, "rev-vdW-DF2 against r²SCAN+rVV10": {"on_each_member's_sign": {"agree": 6, "disagree": 0}, "on_each_pair's_order": {"agree": 12, "disagree": 2, "too_close_to_tell": 1}, "mean_difference": 0.0633, "mean_absolute_difference_as_percent_of_the_mean_size": 9.4, "mean_absolute_difference_in_changes_between_members_as_percent_of_their_mean_size": 33.8}, "PBE0-D3(BJ) against r²SCAN+rVV10": {"on_each_member's_sign": {"agree": 6, "disagree": 0}, "on_each_pair's_order": {"agree": 14, "disagree": 0, "too_close_to_tell": 1}, "mean_difference": 0.03, "mean_absolute_difference_as_percent_of_the_mean_size": 5.5, "mean_absolute_difference_in_changes_between_members_as_percent_of_their_mean_size": 10.8}}}, {"quantity": "the lowest energy of reaction, in eV", "methods_and_checks": ["Plane-wave PAW DFT in VASP 6.6.1, at Γ, in periodic amorphous cells with no surface, which a learned potential quenched or annealed and DFT relaxed. The learned potential PET-MAD searched the bonds, and r²SCAN+rVV10 repeated a few. The other methods are single points at its structures. A molecule H–Y splits across a bond M–X, to give M–Y and X–H. It reacts, with no second one to help it, and energies have no zero-point term. A top is a path's highest saddle, and its barrier counts from the lowest minimum found before it, inside the film. A lowest value is among the few bonds that DFT repeated, and a typical one is a mean over about three near the potential's median. Energies over the free gas include the strain of making room in a cell of fixed volume, which a surface would spare, and which can outweigh the bonds' own energies in a dense film or for a large molecule. At a metal, Y usually ends among several cations, of which M is only one and needn't be the nearest, so a film's different bonds can give much the same products. In a silicate X may have no second Si, so that the reaction there cuts no bridge between two Si. These reactions missed our thin check against measurements: the lowest energies of reaction were about 1.1 eV (530%) too low, the measured ones lay between our lowest and typical ones, and one of three orders was wrong. In small molecules all four functionals put such tops about 0.2 eV (15%) under CCSD(T)'s, so their agreement doesn't bound the error. A typical value is also unsure by about 0.2 eV (11 to 27%), from the choice of bonds. In films with a metal, a harder search moved values by up to 0.4 eV (about half their size), and a large molecule's typical ones by far more."], "members": [{"member": "amorphous SiOCN with 11% H", "r²SCAN+rVV10": -2.77, "r²SCAN": -2.5, "rev-vdW-DF2": -2.26, "PBE0-D3(BJ)": -2.92}, {"member": "amorphous silicon oxycarbide with 9% C and no H", "r²SCAN+rVV10": -1.84, "r²SCAN": -1.6, "rev-vdW-DF2": -1.69, "PBE0-D3(BJ)": -1.75}, {"member": "hydrogenated amorphous silicon carbide (SiC:H) with 42% H", "r²SCAN+rVV10": -1.66, "r²SCAN": -1.33, "rev-vdW-DF2": -1.54, "PBE0-D3(BJ)": -1.68}, {"member": "hydrogenated amorphous silicon carbonitride (SiCN:H) with 21% H", "note": "DFT gave no such value at any bond that was chosen for it, so it may be too high.", "r²SCAN+rVV10": -1.29, "r²SCAN": -1.02, "rev-vdW-DF2": -1.01, "PBE0-D3(BJ)": -1.5}, {"member": "hydrogenated amorphous silicon carbonitride (SiCN:H) with 39% H", "r²SCAN+rVV10": -2.14, "r²SCAN": -1.91, "rev-vdW-DF2": -1.99, "PBE0-D3(BJ)": -2.12}, {"member": "organosilicate glass (SiCOH) with CH₂ as a quarter of its bridges", "r²SCAN+rVV10": -1.08, "r²SCAN": -0.85, "rev-vdW-DF2": -1.01, "PBE0-D3(BJ)": -1.11}], "agreement": {"margin": 0.1, "all methods": {"on_each_member's_sign": {"agree": 6, "disagree": 0}, "on_each_pair's_order": {"agree": 13, "disagree": 0, "too_close_to_tell": 2}}, "r²SCAN against r²SCAN+rVV10": {"on_each_member's_sign": {"agree": 6, "disagree": 0}, "on_each_pair's_order": {"agree": 15, "disagree": 0}, "mean_difference": 0.262, "mean_absolute_difference_as_percent_of_the_mean_size": 14.6, "mean_absolute_difference_in_changes_between_members_as_percent_of_their_mean_size": 5.8}, "rev-vdW-DF2 against r²SCAN+rVV10": {"on_each_member's_sign": {"agree": 6, "disagree": 0}, "on_each_pair's_order": {"agree": 14, "disagree": 0, "too_close_to_tell": 1}, "mean_difference": 0.213, "mean_absolute_difference_as_percent_of_the_mean_size": 11.9, "mean_absolute_difference_in_changes_between_members_as_percent_of_their_mean_size": 24.0}, "PBE0-D3(BJ) against r²SCAN+rVV10": {"on_each_member's_sign": {"agree": 6, "disagree": 0}, "on_each_pair's_order": {"agree": 14, "disagree": 0, "too_close_to_tell": 1}, "mean_difference": -0.05, "mean_absolute_difference_as_percent_of_the_mean_size": 4.8, "mean_absolute_difference_in_changes_between_members_as_percent_of_their_mean_size": 18.1}}}, {"quantity": "a typical top over the free gas, in eV", "methods_and_checks": ["Plane-wave PAW DFT in VASP 6.6.1, at Γ, in periodic amorphous cells with no surface, which a learned potential quenched or annealed and DFT relaxed. The learned potential PET-MAD searched the bonds, and r²SCAN+rVV10 repeated a few. The other methods are single points at its structures. A molecule H–Y splits across a bond M–X, to give M–Y and X–H. It reacts, with no second one to help it, and energies have no zero-point term. A top is a path's highest saddle, and its barrier counts from the lowest minimum found before it, inside the film. A lowest value is among the few bonds that DFT repeated, and a typical one is a mean over about three near the potential's median. Energies over the free gas include the strain of making room in a cell of fixed volume, which a surface would spare, and which can outweigh the bonds' own energies in a dense film or for a large molecule. At a metal, Y usually ends among several cations, of which M is only one and needn't be the nearest, so a film's different bonds can give much the same products. In a silicate X may have no second Si, so that the reaction there cuts no bridge between two Si. These reactions missed our thin check against measurements: the lowest energies of reaction were about 1.1 eV (530%) too low, the measured ones lay between our lowest and typical ones, and one of three orders was wrong. In small molecules all four functionals put such tops about 0.2 eV (15%) under CCSD(T)'s, so their agreement doesn't bound the error. A typical value is also unsure by about 0.2 eV (11 to 27%), from the choice of bonds. In films with a metal, a harder search moved values by up to 0.4 eV (about half their size), and a large molecule's typical ones by far more."], "members": [{"member": "amorphous SiOCN with 11% H", "note": "It's over 3 bonds. The potential found a path of this reaction's own at only 14 of 24 random bonds. A doubt at one of them: The path's stretches weren't all joined by saddles' own descents, so it may have a further hump.", "r²SCAN+rVV10": 1.68, "r²SCAN": 1.96, "rev-vdW-DF2": 1.77, "PBE0-D3(BJ)": 1.64}, {"member": "amorphous silicon oxycarbide with 9% C and no H", "note": "It's over 3 bonds.", "r²SCAN+rVV10": 3.24, "r²SCAN": 3.55, "rev-vdW-DF2": 3.28, "PBE0-D3(BJ)": 3.3}, {"member": "hydrogenated amorphous silicon carbide (SiC:H) with 42% H", "note": "It's over 3 bonds. The potential found a path of this reaction's own at only 12 of 24 random bonds. A doubt at one of them: The path's stretches weren't all joined by saddles' own descents, so it may have a further hump.", "r²SCAN+rVV10": 2.59, "r²SCAN": 2.9, "rev-vdW-DF2": 2.51, "PBE0-D3(BJ)": 2.5}, {"member": "hydrogenated amorphous silicon carbonitride (SiCN:H) with 21% H", "note": "Of the 2 typical bonds studied, the molecule splits at another bond first at 1."}, {"member": "hydrogenated amorphous silicon carbonitride (SiCN:H) with 39% H", "note": "It's over 2 bonds. The potential found a path of this reaction's own at only 8 of 24 random bonds. Of the 3 typical bonds studied, the molecule splits at another bond first at 1.", "r²SCAN+rVV10": 1.92, "r²SCAN": 2.22, "rev-vdW-DF2": 1.88, "PBE0-D3(BJ)": 1.91}, {"member": "organosilicate glass (SiCOH) with CH₂ as a quarter of its bridges", "note": "It's over 3 bonds.", "r²SCAN+rVV10": 1.66, "r²SCAN": 1.91, "rev-vdW-DF2": 1.73, "PBE0-D3(BJ)": 1.7}], "agreement": {"margin": 0.1, "all methods": {"on_each_member's_sign": {"agree": 5, "disagree": 0}, "on_each_pair's_order": {"agree": 9, "disagree": 0, "too_close_to_tell": 1}}, "r²SCAN against r²SCAN+rVV10": {"on_each_member's_sign": {"agree": 5, "disagree": 0}, "on_each_pair's_order": {"agree": 9, "disagree": 0, "too_close_to_tell": 1}, "mean_difference": 0.29, "mean_absolute_difference_as_percent_of_the_mean_size": 13.1, "mean_absolute_difference_in_changes_between_members_as_percent_of_their_mean_size": 3.7}, "rev-vdW-DF2 against r²SCAN+rVV10": {"on_each_member's_sign": {"agree": 5, "disagree": 0}, "on_each_pair's_order": {"agree": 9, "disagree": 0, "too_close_to_tell": 1}, "mean_difference": 0.016, "mean_absolute_difference_as_percent_of_the_mean_size": 2.9, "mean_absolute_difference_in_changes_between_members_as_percent_of_their_mean_size": 11.1}, "PBE0-D3(BJ) against r²SCAN+rVV10": {"on_each_member's_sign": {"agree": 5, "disagree": 0}, "on_each_pair's_order": {"agree": 9, "disagree": 0, "too_close_to_tell": 1}, "mean_difference": -0.008, "mean_absolute_difference_as_percent_of_the_mean_size": 2.2, "mean_absolute_difference_in_changes_between_members_as_percent_of_their_mean_size": 9.3}}}, {"quantity": "a typical barrier, in eV", "methods_and_checks": ["Plane-wave PAW DFT in VASP 6.6.1, at Γ, in periodic amorphous cells with no surface, which a learned potential quenched or annealed and DFT relaxed. The learned potential PET-MAD searched the bonds, and r²SCAN+rVV10 repeated a few. The other methods are single points at its structures. A molecule H–Y splits across a bond M–X, to give M–Y and X–H. It reacts, with no second one to help it, and energies have no zero-point term. A top is a path's highest saddle, and its barrier counts from the lowest minimum found before it, inside the film. A lowest value is among the few bonds that DFT repeated, and a typical one is a mean over about three near the potential's median. Energies over the free gas include the strain of making room in a cell of fixed volume, which a surface would spare, and which can outweigh the bonds' own energies in a dense film or for a large molecule. At a metal, Y usually ends among several cations, of which M is only one and needn't be the nearest, so a film's different bonds can give much the same products. In a silicate X may have no second Si, so that the reaction there cuts no bridge between two Si. These reactions missed our thin check against measurements: the lowest energies of reaction were about 1.1 eV (530%) too low, the measured ones lay between our lowest and typical ones, and one of three orders was wrong. In small molecules all four functionals put such tops about 0.2 eV (15%) under CCSD(T)'s, so their agreement doesn't bound the error. A typical value is also unsure by about 0.2 eV (11 to 27%), from the choice of bonds. In films with a metal, a harder search moved values by up to 0.4 eV (about half their size), and a large molecule's typical ones by far more."], "members": [{"member": "amorphous SiOCN with 11% H", "note": "It's over 3 bonds. The potential found a path of this reaction's own at only 14 of 24 random bonds. A doubt at one of them: The path's stretches weren't all joined by saddles' own descents, so it may have a further hump.", "r²SCAN+rVV10": 2.13, "r²SCAN": 2.14, "rev-vdW-DF2": 2.17, "PBE0-D3(BJ)": 2.11}, {"member": "amorphous silicon oxycarbide with 9% C and no H", "note": "It's over 3 bonds.", "r²SCAN+rVV10": 2.58, "r²SCAN": 2.59, "rev-vdW-DF2": 2.56, "PBE0-D3(BJ)": 2.63}, {"member": "hydrogenated amorphous silicon carbide (SiC:H) with 42% H", "note": "It's over 3 bonds. The potential found a path of this reaction's own at only 12 of 24 random bonds. A doubt at one of them: The path's stretches weren't all joined by saddles' own descents, so it may have a further hump.", "r²SCAN+rVV10": 1.68, "r²SCAN": 1.69, "rev-vdW-DF2": 1.57, "PBE0-D3(BJ)": 1.7}, {"member": "hydrogenated amorphous silicon carbonitride (SiCN:H) with 21% H", "note": "Of the 2 typical bonds studied, the molecule splits at another bond first at 1."}, {"member": "hydrogenated amorphous silicon carbonitride (SiCN:H) with 39% H", "note": "It's over 2 bonds. The potential found a path of this reaction's own at only 8 of 24 random bonds. Of the 3 typical bonds studied, the molecule splits at another bond first at 1.", "r²SCAN+rVV10": 2.26, "r²SCAN": 2.31, "rev-vdW-DF2": 2.18, "PBE0-D3(BJ)": 2.26}, {"member": "organosilicate glass (SiCOH) with CH₂ as a quarter of its bridges", "note": "It's over 3 bonds.", "r²SCAN+rVV10": 1.94, "r²SCAN": 1.96, "rev-vdW-DF2": 1.98, "PBE0-D3(BJ)": 1.98}], "agreement": {"margin": 0.1, "all methods": {"on_each_member's_sign": {"agree": 5, "disagree": 0}, "on_each_pair's_order": {"agree": 9, "disagree": 0, "too_close_to_tell": 1}}, "r²SCAN against r²SCAN+rVV10": {"on_each_member's_sign": {"agree": 5, "disagree": 0}, "on_each_pair's_order": {"agree": 10, "disagree": 0}, "mean_difference": 0.02, "mean_absolute_difference_as_percent_of_the_mean_size": 0.9, "mean_absolute_difference_in_changes_between_members_as_percent_of_their_mean_size": 4.2}, "rev-vdW-DF2 against r²SCAN+rVV10": {"on_each_member's_sign": {"agree": 5, "disagree": 0}, "on_each_pair's_order": {"agree": 9, "disagree": 0, "too_close_to_tell": 1}, "mean_difference": -0.026, "mean_absolute_difference_as_percent_of_the_mean_size": 2.7, "mean_absolute_difference_in_changes_between_members_as_percent_of_their_mean_size": 19.8}, "PBE0-D3(BJ) against r²SCAN+rVV10": {"on_each_member's_sign": {"agree": 5, "disagree": 0}, "on_each_pair's_order": {"agree": 10, "disagree": 0}, "mean_difference": 0.018, "mean_absolute_difference_as_percent_of_the_mean_size": 1.2, "mean_absolute_difference_in_changes_between_members_as_percent_of_their_mean_size": 8.5}}}, {"quantity": "a typical energy of reaction, in eV", "methods_and_checks": ["Plane-wave PAW DFT in VASP 6.6.1, at Γ, in periodic amorphous cells with no surface, which a learned potential quenched or annealed and DFT relaxed. The learned potential PET-MAD searched the bonds, and r²SCAN+rVV10 repeated a few. The other methods are single points at its structures. A molecule H–Y splits across a bond M–X, to give M–Y and X–H. It reacts, with no second one to help it, and energies have no zero-point term. A top is a path's highest saddle, and its barrier counts from the lowest minimum found before it, inside the film. A lowest value is among the few bonds that DFT repeated, and a typical one is a mean over about three near the potential's median. Energies over the free gas include the strain of making room in a cell of fixed volume, which a surface would spare, and which can outweigh the bonds' own energies in a dense film or for a large molecule. At a metal, Y usually ends among several cations, of which M is only one and needn't be the nearest, so a film's different bonds can give much the same products. In a silicate X may have no second Si, so that the reaction there cuts no bridge between two Si. These reactions missed our thin check against measurements: the lowest energies of reaction were about 1.1 eV (530%) too low, the measured ones lay between our lowest and typical ones, and one of three orders was wrong. In small molecules all four functionals put such tops about 0.2 eV (15%) under CCSD(T)'s, so their agreement doesn't bound the error. A typical value is also unsure by about 0.2 eV (11 to 27%), from the choice of bonds. In films with a metal, a harder search moved values by up to 0.4 eV (about half their size), and a large molecule's typical ones by far more."], "members": [{"member": "amorphous SiOCN with 11% H", "note": "It's over 3 bonds. The potential found a path of this reaction's own at only 14 of 24 random bonds.", "r²SCAN+rVV10": -0.18, "r²SCAN": 0.08, "rev-vdW-DF2": 0.01, "PBE0-D3(BJ)": -0.27}, {"member": "amorphous silicon oxycarbide with 9% C and no H", "note": "It's over 3 bonds.", "r²SCAN+rVV10": 1.57, "r²SCAN": 1.88, "rev-vdW-DF2": 1.64, "PBE0-D3(BJ)": 1.56}, {"member": "hydrogenated amorphous silicon carbide (SiC:H) with 42% H", "note": "It's over 3 bonds. The potential found a path of this reaction's own at only 12 of 24 random bonds.", "r²SCAN+rVV10": 0.84, "r²SCAN": 1.13, "rev-vdW-DF2": 0.9, "PBE0-D3(BJ)": 0.72}, {"member": "hydrogenated amorphous silicon carbonitride (SiCN:H) with 21% H", "note": "It's over 2 bonds. The potential found a path of this reaction's own at only 2 of 24 random bonds.", "r²SCAN+rVV10": -0.55, "r²SCAN": -0.25, "rev-vdW-DF2": -0.35, "PBE0-D3(BJ)": -0.72}, {"member": "hydrogenated amorphous silicon carbonitride (SiCN:H) with 39% H", "note": "It's over 3 bonds. The potential found a path of this reaction's own at only 8 of 24 random bonds.", "r²SCAN+rVV10": 0.37, "r²SCAN": 0.64, "rev-vdW-DF2": 0.39, "PBE0-D3(BJ)": 0.31}, {"member": "organosilicate glass (SiCOH) with CH₂ as a quarter of its bridges", "note": "It's over 3 bonds.", "r²SCAN+rVV10": 0.21, "r²SCAN": 0.47, "rev-vdW-DF2": 0.35, "PBE0-D3(BJ)": 0.25}], "agreement": {"margin": 0.1, "all methods": {"on_each_member's_sign": {"agree": 5, "disagree": 0, "too_close_to_tell": 1}, "on_each_pair's_order": {"agree": 14, "disagree": 0, "too_close_to_tell": 1}}, "r²SCAN against r²SCAN+rVV10": {"on_each_member's_sign": {"agree": 5, "disagree": 0, "too_close_to_tell": 1}, "on_each_pair's_order": {"agree": 15, "disagree": 0}, "mean_difference": 0.282, "mean_absolute_difference_as_percent_of_the_mean_size": 45.4, "mean_absolute_difference_in_changes_between_members_as_percent_of_their_mean_size": 2.8}, "rev-vdW-DF2 against r²SCAN+rVV10": {"on_each_member's_sign": {"agree": 5, "disagree": 0, "too_close_to_tell": 1}, "on_each_pair's_order": {"agree": 14, "disagree": 0, "too_close_to_tell": 1}, "mean_difference": 0.113, "mean_absolute_difference_as_percent_of_the_mean_size": 18.3, "mean_absolute_difference_in_changes_between_members_as_percent_of_their_mean_size": 9.8}, "PBE0-D3(BJ) against r²SCAN+rVV10": {"on_each_member's_sign": {"agree": 6, "disagree": 0}, "on_each_pair's_order": {"agree": 14, "disagree": 0, "too_close_to_tell": 1}, "mean_difference": -0.0683, "mean_absolute_difference_as_percent_of_the_mean_size": 13.2, "mean_absolute_difference_in_changes_between_members_as_percent_of_their_mean_size": 10.2}}}]}